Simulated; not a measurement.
{"formula": "Sr2AuSb", "space_group": "Fm-3m", "property": "large polarons", "method": {"name": "r²SCAN+rVV10, by Fröhlich's model and Feynman's solution of it, from the band masses, the Born charges and the vibrations at Γ, with the response to a field in r²SCAN", "program": "dft", "known_error": "In our tests on six simple semiconductors and halides, the electrons' coupling lay within 20% of the value that follows from measurements in five (listed by Devreese, arXiv:cond-mat/0004497) and was half of it in CuCl (whose measured phonon we took from memory), and holes, edges of d or f bands and compounds of Pb, Bi or Po weren't tested."}, "notes": ["Spin–orbit coupling is left out. Where an edge is made of the levels of Au or Sb, other than s levels, it can change that carrier's mass severalfold, and the other values change with the mass.", "Masses are in electron masses, at the polar phonons' energy from each band edge, and α is the Fröhlich coupling. The model leaves out short-range forces, which can trap a carrier whatever its α.", "Here k is in the reciprocal vectors of the cell that is given.", "The remaining notes are on the crystal's structure and ground state.", "Without spin–orbit coupling, a narrow gap in r²SCAN+rVV10 of a compound of Sb, Te, Hg or Tl can be too wide as well as too narrow.", "With spin–orbit coupling a gap in r²SCAN+rVV10 is usually too narrow, so it needn't be nearer the real one than the gap without."], "caution": "Some of these results are doubtful; see the notes after them.", "values": {"electron_frohlich_coupling": 0.28, "electron_polaron_binding_meV": 4.9, "electron_polaron_mass_m_e": 0.18, "hole_frohlich_coupling": 0.242, "hole_polaron_binding_meV": 4.2, "hole_polaron_mass_m_e": 0.16, "mean_longitudinal_polar_phonon_meV": 18}, "structure": {"cell": {"a": 7.834}, "sites": [["Sr", "8c", 0.25, 0.25, 0.25], ["Au", "4a", 0, 0, 0], ["Sb", "4b", 0.5, 0.5, 0.5]], "relaxed_in": "r²SCAN+rVV10", "starting_structure": "a calculated one from the Materials Project"}, "ground_state": {"method": "r²SCAN+rVV10", "program": "dft", "energy_above_hull_meV_per_atom": 16, "magnetic_order": "none"}, "notes_on_the_results": {"notes": ["ε∞ is 18.62 and ε₀ is 29.1, and 1/ε∞ − 1/ε₀, as a mean over directions, is 0.0194. The longitudinal polar modes that screen most lie at about 18 meV.", "Electrons, at a point near k = (0.4, 0, 0): the conductivity mass is 0.17, and α uses ⟨√m⟩² = 0.27. Summed over the polar modes, α is 0.28, and with a mean phonon of 18 meV the length √(ħ/2mω) is 28.6 Å. The polaron is bound by 4.9 meV, and its mass is 0.18. With the band's anisotropy, the coupling is taken to add to the polaron's mass as α = 0.43 would in a round band. By direction and band, the masses run from about 0.063 to 0.86 or more, so one mass stands for them only roughly.", "Holes, at L: the conductivity mass is 0.15, and α uses ⟨√m⟩² = 0.20. Summed over the polar modes, α is 0.24, and with a mean phonon of 18 meV the length √(ħ/2mω) is 33.1 Å. The polaron is bound by 4.2 meV, and its mass is 0.16. With the band's anisotropy, the coupling is taken to add to the polaron's mass as α = 0.36 would in a round band. By direction and band, the masses run from about 0.092 to 3.0 or more, so one mass stands for them only roughly.", "With so narrow a calculated gap, ε∞ and a light band's mass can be far off, and the polarons' values with them."]}, "run_times": {"this_property": ["r²SCAN+rVV10 finite-difference Γ-point phonons with their ground state (4 atoms, 6×6×6 k-mesh): 40 s on 4 vCPUs (Intel Xeon Platinum 8375C).", "r²SCAN DFPT permittivity and Born charges with their ground state (4 atoms, 6×6×6 k-mesh, 13×13×13 k-mesh for the density and further k-points of its own for the field's response): 84 s on 4 vCPUs (AMD EPYC).", "r²SCAN+rVV10 single point with band energies, 2 runs (4 atoms, 6×6×6 k-mesh): 6 s (bands at 50 k-points) and 6 s (bands at 35 k-points) on 4 vCPUs (Intel Xeon 6975P-C).", "Together these used 9.1 vCPU-minutes."]}}